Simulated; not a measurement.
{"formula": "Rh8Pt", "space_group": "I4/mmm", "property": "orbital make-up of the electronic states", "method": {"name": "r²SCAN, with Löwdin's projections of the states", "program": "our DFT code", "known_error": "In our tests on 61 crystals, our DFT code and VASP agreed within 0.05 eV on a centre and 1 point on a share nine times in ten, but another choice of orbitals often changes a share by 10 to 60% of itself, and typically moves a centre by 0.1 eV, or by 0.3 for an early metal's d and 0.7 for a metal's p."}, "notes": ["Our DFT code projects the states on free atoms' orbitals, made orthogonal by Löwdin's method, and our own script averages over energy, so counts and shares are approximate.", "A shell's centre is the mean energy of the middle 80% of its filled states, over all its element's atoms, and its marks are the means around their 10% and 90% points. Its count includes its share of the bonds, so a formally empty shell has one too.", "Energies are from the Fermi level, and states are counted down to −12 eV. A shell may have gaps between its marks, so its centre is a mean and needn't be a level. Weight in a distant band can pull a mark far out, and the centre too.", "Densities of states are of both spins, and are converged to about 5%, except beside narrow peaks and in dips. Those at the Fermi level are averaged over about 0.1 eV, so beside a steep edge they take in its tail.", "The rest of the states lies in shells that aren't named, such as most elements' outer s, or in no orbital, as between the atoms. Most metals' empty p shells aren't projected on, so their neighbours' counts and shares take in part of that weight.", "These states are calculated without spin–orbit coupling, which would split Pt 5d."], "structure": {"cell": {"a": 8.094, "c": 3.816}, "sites": [["Rh", "8h", 0.3312, 0.3312, 0], ["Rh", "8i", 0.3357, 0, 0], ["Pt", "2a", 0, 0, 0]], "relaxed_in": "r²SCAN", "starting_structure": "a calculated one from the Alexandria database"}, "values": {"filled_shells": {"Rh 4d": {"electrons_per_atom": 8.1, "centre_eV": -3.12, "lower_mark_eV": -5.6, "upper_mark_eV": -0.7}, "Pt 5d": {"electrons_per_atom": 8.8, "centre_eV": -4.0, "lower_mark_eV": -6.0, "upper_mark_eV": -1.1}}, "states_at_the_fermi_level_per_eV_per_atom": 1.32, "mean_states_per_eV_per_atom_in_ranges_from_the_fermi_level": {"−1.5 to 0 eV": 1.24, "−0.3 to 0 eV": 1.18, "0 to 0.3 eV": 1.52, "0 to 1.5 eV": 1.02}, "shares_at_the_fermi_level_percent": {"Rh 4d": 90, "Pt 5d": 6, "the rest": 4}, "states_at_the_fermi_level_per_eV_per_atom_of_its_element": {"Rh 4d": 1.33, "Pt 5d": 0.74}}, "ground_state": {"method": "r²SCAN", "program": "our DFT code", "energy_above_hull_meV_per_atom": 0, "magnetic_order": "none"}, "notes_on_the_results": {"notes": ["Within 1.5 eV of the Fermi level the density of states, per eV and atom and averaged over about 0.1 eV, is highest (2.06) at +0.40 eV. Within 1.5 eV of the Fermi level it is lowest (0.22) at +1.25 eV."]}, "run_times": {"this_property": ["Our DFT code, r²SCAN single point with density of states (9 atoms, 10×10×10 k-mesh, 19×19×19 k-mesh for the density of states): 31 s on 16 vCPUs (AMD EPYC)."]}}